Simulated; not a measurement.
{"formula": "Cu3AlSe4", "space_group": "I-42m", "property": "surface energy and work function", "of": {"face": "(1 0 1)", "terminations": ["Cu, with Se at 0.60 Å, Cu at 1.23 Å, Se at 1.84 Å and Al at 2.46 Å beneath it as cut", "Se, with Cu at 0.63 Å, Se at 1.24 Å and Al at 1.86 Å beneath it as cut"]}, "method": {"name": "r²SCAN on a slab", "program": "dft", "known_error": "In our r²SCAN tests, work functions were 0.2 eV too low on average and up to 0.7 (37 faces of 16 crystals), and five elements' mean surface energies within 21% of measurement; compounds' are untested."}, "notes": ["The surface stress is rough: in our test on one face of a metal, it went from 0.8 to 1.9 N/m with the mesh and the thickness.", "The cut breaks 11.7 Cu–Se (2.38 Å) bonds per nm², for the two new faces together.", "The slab's two sides differ, so its energy and stress are their means, and any pair of numbers is in the order of the terminations.", "The slab is bare and stoichiometric. A learned potential (PET-OMat) chose its cut and starting positions, from which r²SCAN relaxed it, with its middle held. A reconstruction may have been missed, and no other thickness was tried."], "caution": "Some of these results are doubtful; see the notes after them.", "structure": {"cell": {"a": 5.489, "c": 11.127}, "sites": [["Cu", "2a", 0, 0, 0], ["Cu", "4d", 0, 0.5, 0.25], ["Al", "2b", 0, 0, 0.5], ["Se", "8i", 0.2482, 0.2482, 0.1256]], "relaxed_in": "r²SCAN", "starting_structure": "a calculated one from the Alexandria database", "slab": {"atoms": 24, "thickness_A": 14.8, "surface_cell": {"a": 5.49, "b": 6.78, "gamma": 113.9}}}, "values": {"mean_surface_energy_J_per_m2": 0.55, "work_function_eV": [5.55, 6.0], "mean_tensile_surface_stress_averaged_over_directions_N_per_m": 0.4, "outer_atoms_move_out_from_slab_middle_A": [{"Cu": -1.11}, {"Se": -0.05}]}, "ground_state": {"method": "r²SCAN", "program": "dft", "energy_above_hull_meV_per_atom": 3, "magnetic_order": "none"}, "notes_on_the_results": {"notes": ["Relaxing forms new Cu–Cu bonds of 2.63 Å.", "It moves Cu atoms by up to 1.2 Å, so the values are of a face that has rearranged, and may no longer end as it was cut.", "Another cut of this face gives 0.55 J/m²."]}, "run_times": {"this_property": ["The learned potential PET-OMat, first guess at the structure, which DFT may not use (8 atoms): 9 s on 4 vCPUs (Intel Xeon).", "The learned potential PET-OMat, screening and relaxations of candidate slabs, 3 runs (at most 112 atoms): from 31 s (1 face) to 3.4 min (13 faces) on 16 vCPUs (Intel Xeon), summing to 4.7 min.", "r²SCAN relaxation in a fixed cell, 2 runs (cell with vacuum, 4 steps): 2.0 min (24 atoms, 49 k-points) and 2.1 min (32 atoms, 30 k-points) on 4 vCPUs (Intel Xeon).", "r²SCAN single point, 4 runs: from 68 s (8 atoms, 1,176 k-points) to 6.5 min (32 atoms, 56 k-points, cell with vacuum) on 4 vCPUs, summing to 11 min.", "r²SCAN relaxation in a fixed cell, 2 runs (cell with vacuum): 54 s (24 atoms, 42 k-points, 5 steps) and 2.5 min (48 atoms, 21 k-points, 10 steps) on 16 vCPUs (AMD EPYC).", "r²SCAN single point, 3 runs: from 42 s (16 atoms, 700 k-points) to 1.9 min (48 atoms, 50 k-points, cell with vacuum) on 16 vCPUs, summing to 4.4 min.", "r²SCAN single point (8 atoms, 1,120 k-points): 3.1 min on 4 vCPUs (Intel Xeon).", "Together these used 4.6 vCPU-hours.", "These runs were for 4 cuts of its faces together."]}}